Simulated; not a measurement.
{"formula": "C19H20O", "space_group": "Cmc2_1", "property": "point defect", "of": {"defect": "Cl on O's site"}, "method": {"name": "r²SCAN+rVV10 supercell at one k-point, searched from several starting structures in PBEsol, relaxed in VASP, given its energies by single points in our DFT code, corrected for its size, and set against HSE06's band edges", "program": "VASP 6.6.1 for the supercells' structures, with our DFT code for their energies, our DFT code for the band edges and the permittivity, and pydefect 0.10.1 for the correction", "known_error": "Twenty donors' levels were 0.15 eV from measured ones on average, but the seven deeper than 0.1 eV were 0.4 off and the worst 1.4; formation energies were 0.5 eV off for Schottky and Frenkel pairs, nearly all in halides, and a like calculation of neutral oxygen vacancies was 0.8 eV off. All those tests but the oxygen vacancies' had VASP's energies for the supercells, and not our DFT code's. The cells weren't relaxed again in our DFT code, which would usually change the energies only slightly. A capture's relaxation and emission peak are more sensitive to that."}, "notes": ["Charges from +1 to −1 were calculated, in a supercell of 160 atoms whose images lie 12.3 Å apart. There, at one mean-value k-point, away from Γ, VASP relaxed eleven defect structures with PBEsol, and then, with r²SCAN+rVV10, the best at each charge that the defect held. A relaxation stops, often at its first step in the second functional, once it is predicted to gain under 4 meV more in the first or 8 meV in the second, and that gain is counted. One that runs out of steps may have up to 50 meV left. The size correction (after Kumagai and Oba) uses a static permittivity of 2.7 to 3.9 by axis.", "The remaining notes are on the crystal's structure and ground state.", "In a crystal of molecules, the gap in r²SCAN+rVV10 was typically 35 to 45% narrower than by G₀W₀ in our tests."], "caution": "Some of these results are doubtful; see the notes after them.", "values": {"host_band_gap_eV": 4.38, "stable_charges": [1, 0, -1], "transition_levels": [{"charges": "+1/0", "above_valence_band_eV": 0.7, "below_conduction_band_eV": 3.68}, {"charges": "0/-1", "above_valence_band_eV": 4.14, "below_conduction_band_eV": 0.23}], "formation_energy_with_fermi_level_at_valence_band_top_eV": {"+1": 0.74, "0": 1.44, "-1": 5.58}, "formation_energy_with_fermi_level_in_mid_gap_eV": 1.44, "growth_for_these_energies": {"chemical_potentials_from_elements_at_0_K_eV": {"Cl": -1.5, "O": -2.56}, "in_equilibrium_with": ["the phases into which the crystal would decompose, in its place", "elemental C", "solid CH₄ from the Materials Project", "solid H₂O from the Materials Project", "solid (H₃O)Cl·3H₂O (structure by analogy)"]}, "unpaired_electrons": {"+1": 0, "0": 1, "-1": 0}, "capture_of_a_carrier": {"charge_before": 1, "captures": "electron", "zero_phonon_line_eV": 3.68, "relaxation_energy_eV": 0.42, "mean_phonon_energy_meV": 69, "huang_rhys_factor": null, "classical_barrier_to_nonradiative_capture_eV": null, "emission_peak_if_radiative_eV": 3.26, "emission_width_at_300_K_eV": 0.43}}, "structure": {"cell": {"a": 13.526, "b": 14.812, "c": 7.113}, "sites": [["C", "4a", 0, 0.1376, 0], ["C", "4a", 0, 0.1933, 0.1802], ["C", "4a", 0, 0.1878, 0.8101], ["C", "4a", 0, 0.2919, 0.7933], ["C", "4a", 0, 0.3194, 0.5855], ["C", "8b", 0.0538, 0.394, 0.0352], ["C", "8b", 0.087, 0.3336, 0.8963], ["C", "8b", 0.092, 0.0769, 1.0014], ["C", "8b", 0.1211, 0.4402, 0.1473], ["C", "8b", 0.1871, 0.3198, 0.8663], ["C", "8b", 0.2215, 0.4259, 0.1174], ["C", "8b", 0.2546, 0.3668, 0.9782], ["H", "4a", 0, 0.147, 0.2999], ["H", "4a", 0, 0.3929, 0.5741], ["H", "8b", 0.0654, 0.2358, 0.1929], ["H", "8b", 0.0653, 0.2931, 0.5145], ["H", "8b", 0.0926, 0.0324, 0.8796], ["H", "8b", 0.0897, 0.0349, 0.127], ["H", "8b", 0.0968, 0.4861, 0.2567], ["H", "8b", 0.1603, 0.1164, 1.0032], ["H", "8b", 0.1666, 0.1427, 0.4582], ["H", "8b", 0.2129, 0.2733, 0.7588], ["H", "8b", 0.2255, 0.0387, 0.704], ["O", "4a", 0, 0.1428, 0.6672]], "relaxed_in": "r²SCAN+rVV10", "starting_structure": "a measured one from the Crystallography Open Database"}, "ground_state": {"method": "r²SCAN+rVV10", "program": "our DFT code", "energy_above_hull_meV_per_atom": 128, "magnetic_order": "none"}, "notes_on_the_results": {"notes": ["Aligned by the mean electrostatic potential, HSE06's valence-band top lies 0.31 eV below r²SCAN+rVV10's, and its conduction-band bottom 0.36 eV above r²SCAN+rVV10's, whose gap is 3.71 eV with the supercell's settings. Unless it is said below, a deep level stays put while those edges move, so its depth changes by that edge's shift.", "The formation energies and levels are from single points in our DFT code with r²SCAN+rVV10, at the same k-point, on the structures that VASP relaxed: the perfect cell's and the defect's at charges of +1, 0 and −1. The elements' energies are our DFT code's too, as the chemical potentials are. The structures, the spins, the orbitals that decide which states count and the relaxation that follows a capture are VASP's. So are r²SCAN's own gap and band edges above, and the energy by which the perfect crystal traps a carrier, which therefore compares only roughly with the energies here.", "At a charge of +1, it has 1 C at 1.69 Å, where O had 1 C at 1.22 Å, and lies 0.5 Å off the site. At a charge of 0, with one unpaired electron and 67% of the atoms' spin on one C, it has 1 C at 1.74 Å, where O had 1 C at 1.22 Å, and lies 0.4 Å off the site. At a charge of −1, it has 1 C at 1.86 Å, where O had 1 C at 1.22 Å, and lies 0.5 Å off the site, and 6 H atoms have moved 0.7 to 0.9 Å off their sites.", "By these energies the crystal can't form from H₂ and O₂ at 1000 K and 1 bar (−0.71 eV for H and −1.10 eV for O), so, of the growths that its competing phases allow, the one that needs the least of those gases is taken, whether or not it is the best. These energies put the crystal 128 meV per atom above its competing phases of other formulas, so it is taken as level with them, which narrows the chemical potentials' range or fixes them.", "At a charge of +1 the defect can capture an electron from the conduction-band bottom, which frees 3.68 eV. The atoms then move, by 2.8 amu^½ Å in mass-weighted distance, and give 0.42 eV to phonons, so the emission peaks at 3.26 eV. Of that relaxation, 0.06 eV is the correction for the cell's size, mostly for the ions' polarisation beyond it. The motion and its forces are only those within the cell. By the forces that set off that motion, the phonons' mean energy is 69 meV. That makes the band 0.40 eV wide at half its height in the cold, and 0.43 eV at 300 K. The classical barrier to capture and the Huang–Rhys factor are too sensitive to the small forces that were left on the initial structure to be given. Any error in HSE06's gap passes into these energies. Stiff modes rule the phonons' mean energy, and far softer ones the atoms' motion, so a Huang–Rhys factor made from that energy couldn't be trusted. The electron is taken from its band's edge, though by this method it first traps itself in this crystal, by 0.19 eV, which would lower the zero-phonon line by as much. In our tests in GaN, this method's emission peaks were 0.15 to 0.9 eV too low.", "At a charge of −1 at least one starting structure didn't settle, or rearranged the whole cell, and is left out.", "No growth is in equilibrium with so unstable a crystal. Its own atoms' chemical potentials are on average 0.13 eV higher than those that are used, and one element's may be many times that, which would shift the formation energies, but not the levels. The supercell's shape and volume were held, and the strain around this Cl reaches its images, so the formation energies may be too high or too low.", "The level (0/−1) lies inside r²SCAN's own conduction band, and would leave the gap if it moved with that edge to HSE06's. By this method, the last electron at a charge of −1 is bound hardly more deeply, if at all, than one that traps itself in the perfect crystal, which gains 0.19 eV with its self-interaction avoided. So it may belong or pass to the host, and that charge may not be stable. Only the nearest neighbours are listed, so longer bonds may be left out. HSE06 often makes so wide a gap too narrow, by a few tenths of an eV or, in the widest, by over 2 eV, so levels may lie further from one edge or both than is given, and one just inside the true gap may be missed. The edges' error also passes into the formation energies of charged states, and of those with a shallow or localised carrier.", "The remaining notes are on the crystal's structure and ground state.", "Its volume ends 7% smaller than in the measured structure from which it began. The calculation leaves out thermal and zero-point expansion."]}, "run_times": {"this_property": ["Our DFT code, r²SCAN single point, 2 runs (80 atoms): 11 s (16 k-points) and 26 s (54 k-points) on 16 vCPUs (AMD EPYC).", "Our DFT code, r²SCAN single point with band energies, 3 runs (80 atoms): from 16 s (16 k-points, bands at 28 k-points) to 32 s (16 k-points, bands at 41 k-points) on 16 vCPUs, summing to 75 s.", "Our DFT code, HSE06 single point with band energies (80 atoms, 8 k-points, bands at 3 k-points): 2.8 min on 32 vCPUs (AMD EPYC).", "Our DFT code, r²SCAN DFPT Γ-point phonons, permittivity and Born charges with their ground state (80 atoms, 16 k-points, further k-points of its own for the field's response): 3.1 min on 16 vCPUs (AMD EPYC).", "pydefect, finite-size charge corrections, 13 runs: 2 to 4 s each on 4 vCPUs, summing to 32 s.", "Our DFT code, r²SCAN+rVV10 single point, 4 runs (160 atoms, 1 k-point): from 61 s (charged cell) to 2.0 min (spin-polarised) on 4 vCPUs (Intel Xeon), summing to 5.8 min.", "Our DFT code, r²SCAN+rVV10 single point with band energies (80 atoms, 36 k-points, bands at 4 k-points): 4.0 min on 4 vCPUs (Intel Xeon).", "Its runs, timed or not, include those on the perfect crystal, and any on an element, but not those behind its hull of competing phases."]}}